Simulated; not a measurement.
{"formula": "ZnBe3Se4", "space_group": "P-43m", "property": "elastic stiffness", "method": {"name": "r²SCAN, from the stresses under strains of about 1% with the atoms relaxed, at 0 K", "program": "dft", "known_error": "In our tests of r²SCAN on semiconductors and insulators without moments, the bulk modulus was typically 6% from the measured one (167 crystals), and the shear modulus 4%, mostly too high (57)."}, "notes": ["The constants are the independent ones, in Voigt's notation.", "The first three moduli are a polycrystal's, as Hill's means of Reuss's and Voigt's bounds, and they give the sound speeds and the Debye temperature. The hydrostatic bulk modulus is a single crystal's, in the limit of zero pressure. The minimum conductivity is Cahill's estimate of what vibrations alone would carry in the same solid fully disordered, at high temperature, and isn't the crystal's.", "An elastically stable crystal can still have unstable vibrations.", "The remaining notes are on the crystal's structure and ground state.", "The gap in r²SCAN is typically 20 to 30% too narrow, by our tests."], "values": {"bulk_modulus_GPa": 75.7, "shear_modulus_GPa": 47.2, "young_modulus_GPa": 117, "poisson_ratio": 0.24, "elastically_stable": true, "elastic_constants_GPa": {"C11": 120, "C12": 53.4, "C44": 59.4}, "density_g_per_cm3": 4.57, "hydrostatic_bulk_modulus_GPa": 75.7, "bulk_modulus_bounds_GPa": [75.7, 75.7], "shear_modulus_bounds_GPa": [45.3, 49.0], "universal_anisotropy_index": 0.41, "bulk_over_shear_modulus": 1.61, "young_moduli_along_x_y_z_GPa": [87.6, 87.6, 87.6], "linear_compressibilities_along_x_y_z_per_TPa": [4.4, 4.4, 4.4], "longitudinal_sound_speed_km_per_s": 5.51, "transverse_sound_speed_km_per_s": 3.21, "mean_sound_speed_km_per_s": 3.56, "debye_temperature_K": 401, "minimum_lattice_thermal_conductivity_W_per_m_K": 0.95}, "structure": {"cell": {"a": 5.293}, "sites": [["Zn", "1a", 0, 0, 0], ["Be", "3c", 0, 0.5, 0.5], ["Se", "4e", 0.2618, 0.2618, 0.2618]], "relaxed_in": "r²SCAN", "starting_structure": "a calculated one, made by putting other elements into a structure from the Materials Project or the Crystallography Open Database and relaxing it with the learned potential PET-OMat"}, "ground_state": {"method": "r²SCAN", "program": "dft", "energy_above_hull_meV_per_atom": 25, "magnetic_order": "none"}, "run_times": {"this_property": ["r²SCAN relaxation in a fixed cell for the elastic constants, 3 runs (8 atoms, 128 k-points): from 8 s (1 step) to 19 s (3 steps) on 4 vCPUs (AMD EPYC), summing to 46 s."]}}